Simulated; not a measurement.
{"formula": "MnSc2NpO8", "space_group": "Cmmm", "property": "Bader charges", "method": {"name": "r²SCAN+U (U = 1.7 eV on Mn and 1 eV on Np), with Bader's analysis of the density", "program": "our DFT code", "known_error": "In our tests on over 100 crystals, our DFT code's and VASP's mean charges of an element differed by 0.01 e in the median, and by about 0.3 e at most, in perchlorates, where our DFT code's match a calculation with all the electrons."}, "notes": ["Sites are numbered by element in the order of the structure's list, and are given only where an element's atoms differ by 0.05 e or more.", "A Bader charge is not an oxidation state: in a salt it's usually smaller, and in an alloy it also counts how the atoms share the space.", "Our own script averages the atoms' charges, and gives any maximum of the density on a bond between two like atoms of a non-metal or metalloid to those atoms.", "The values leave out spin–orbit coupling.", "The remaining notes are on the crystal's structure and ground state.", "The ground state's moments on neptunium are the spins alone, without the orbital moments that spin–orbit coupling brings. The real moments on neptunium, and their order, may be quite different, or they may vanish.", "In our tests on oxides, the gap in r²SCAN with a U missed measured ones by 0.5 eV on average, and was about as often too wide as too narrow.", "r²SCAN+U can choose the wrong magnetic order, or give one to a crystal that really has none."], "structure": {"cell": {"a": 6.588, "b": 6.821, "c": 6.316}, "sites": [["Mn", "2a", 0, 0, 0], ["Sc", "4l", 0, 0.5, 0.2321], ["Np", "2d", 0, 0, 0.5], ["O", "4g", 0.2873, 0, 0], ["O", "4h", 0.3037, 0, 0.5], ["O", "8n", 0, 0.1853, 0.2342]], "relaxed_in": "r²SCAN+U (U = 1.7 eV on Mn and 1 eV on Np)", "starting_structure": "a calculated one from the Alexandria database"}, "values": {"mean_charges_e": {"Mn": 2.05, "Sc": 2.12, "Np": 2.86, "O": -1.15}, "charges_of_unlike_sites_e": {"O1": -1.2, "O2": -1.17, "O3": -1.1}, "mean_basin_volumes_Å3": {"Mn": 6.9, "Sc": 8.4, "Np": 14.0, "O": 13.0}}, "ground_state": {"method": "r²SCAN+U", "program": "our DFT code", "energy_above_hull_meV_per_atom": 60, "magnetic_order": "antiferromagnetic"}, "run_times": {"this_property": ["Our DFT code, r²SCAN+U single point with Bader charges (24 atoms, 128 k-points, spin-polarised): 36 s on 16 vCPUs (Intel Xeon)."]}}